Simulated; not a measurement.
{"formula": "Sr4P2O", "space_group": "P2_1/m", "property": "refractive index and optical absorption", "method": {"name": "r²SCAN+rVV10 by independent particles, moved to HSE06's gap, without excitons, local fields, phonons or spin–orbit coupling", "program": "dft", "known_error": "In our tests on 54 crystals with direct gaps over 1.2 eV, it missed the refractive index measured below the gap by 3% on average, while Abbe numbers were about a quarter too high, and absorption near the edge was often only half the measured."}, "notes": ["The onsets share the error of HSE06's gap. In our tests on 150 semiconductors to which it gave 1 to 4 eV, HSE06 missed the measured gap by 0.3 eV on average, and was up to about 1 eV too narrow in ionic ones."], "caution": "Some of these results are doubtful; see the notes after them.", "structure": {"cell": {"a": 6.968, "b": 6.831, "c": 8.752, "beta": 108.71}, "sites": [["Sr", "2e", 0.0478, 0.25, 0.3606], ["Sr", "2e", 0.0673, 0.25, 0.9191], ["Sr", "4f", 0.486, 0.0068, 0.2518], ["P", "2e", 0.7082, 0.25, 0.0491], ["P", "2e", 0.7629, 0.25, 0.5661], ["O", "2e", 0.25, 0.25, 0.1938]], "relaxed_in": "r²SCAN+rVV10", "starting_structure": "a calculated one from the Alexandria database"}, "values": {"refractive_index_at_long_wavelengths": 2.62, "electronic_permittivity": 6.89, "refractive_index_at_589_nm": 3.11, "refractive_index_at_589_nm_by_polarisation": {"along b": 3.04, "along c": 3.0, "perpendicular to the bc plane": 3.29}, "birefringence_at_long_wavelengths": 0.223, "birefringence_at_589_nm": 0.283, "abbe_number": null, "onset_of_direct_absorption_at_1_per_μm_eV": 1.5, "onset_above_band_gap_eV": 0.48, "onset_of_direct_absorption_at_10_per_μm_eV": 2.08, "direct_absorption_at_589_nm_per_μm": 10, "efficiency_of_an_ideal_solar_cell_0.5_μm_thick_by_direct_absorption_percent": 22.6}, "ground_state": {"method": "r²SCAN+rVV10", "program": "dft", "energy_above_hull_meV_per_atom": 125, "magnetic_order": "none"}, "notes_on_the_results": {"notes": ["Every transition is moved up by 0.27 eV, which makes the least direct gap 1.03 eV, as in HSE06. That is also its band gap.", "The transition across r²SCAN+rVV10's least direct gap, at Γ, is weak: its Kane energy 2|p|²/m is 0.40 eV, as a mean over polarisations. The first transition at that point whose mean Kane energy is 1 eV or more lies 0.47 eV higher.", "Direct absorption that is under 1 per μm, but can still matter in a thick piece, begins at the least direct gap of 1.03 eV.", "Some polarisation reaches 1 per μm at 1.45 eV, and at 1.87 eV all of them do, a spread of 0.42 eV. The first polarisation lies at 7° from a and the last along c, 63° apart.", "Up to 8 eV, the mean ε₂, smoothed by 0.1 eV, has peaks of 6.1 at 2.7 eV and 10 at 3.9 eV.", "Light of 589 nm lies above the direct gap, so the index there is the real part of a complex one, which we haven't tested and which can change fast with the wavelength. The mean index rises by 0.0946 from 656 to 486 nm, for an Abbe number of 22.3, which doesn't count, since the crystal absorbs at or near those wavelengths.", "Sunlight (AM1.5G) offers 46.8 mA/cm² above the band gap of 1.03 eV, of which a film 500 nm thick on a mirror, with no reflection at its front, absorbs 33.9. With only the radiative loss of a perfect absorber with that gap, a film's efficiency would be 22.6%.", "The remaining notes are on the crystal's structure and ground state.", "The crystal lies 125 meV per atom above another structure of this formula, one from the Materials Project in space group I4/mmm.", "At its size, the gap in r²SCAN+rVV10 is typically 20 to 40% too narrow, by our tests, and can be under half the real one."]}, "run_times": {"this_property": ["HSE06 single point with band energies (14 atoms, 40 k-points, bands at 3 k-points): 24 s on 32 vCPUs (Intel Xeon).", "r²SCAN+rVV10 single point with independent-particle optics (14 atoms, 90 k-points, 167 bands, k·p interpolation between the k-points): 49 s on 16 vCPUs (Intel Xeon).", "r²SCAN+rVV10 single point with independent-particle optics (14 atoms, 90 k-points, 1 k-point for the optics, 62 empty bands): 21 s on 16 vCPUs (Intel Xeon).", "Together these used 31 vCPU-minutes."]}}